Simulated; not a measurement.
{"formula": "Ga3AsTe2Se", "space_group": "Cm", "property": "Seebeck coefficient against doping and temperature", "of": {"carriers": "electrons"}, "method": {"name": "Boltzmann equation at a constant relaxation time, on HSE06's bands with spin–orbit coupling, as our own script fitted them to its levels and r²SCAN's", "program": "The DFT code and BoltzTraP2 26.3.1", "known_error": "In our tests on 16 doped crystals with gaps under 1 eV in r²SCAN, it missed 66 measured coefficients by 20 μV/K in the median, and nine in ten by under 70."}, "notes": ["BoltzTraP2 interpolated the bands from 467 k-points that symmetry leaves distinct, and misses further points near the edges by about 1 meV.", "Each mass is that of one parabolic band with as many electrons and the same conductivity or Seebeck coefficient.", "The values without an axis are for grains of all orientations side by side. In so low a symmetry the axes are the conductivity's principal ones, which are found anew at each doping and temperature.", "While one sign of carrier conducts, the coefficient depends on how the relaxation time changes with energy, and not on its length. The second set of values has scattering in proportion to the density of states, which in doped crystals missed measurements by more, nearly always falling short, and sometimes had the wrong sign.", "Doping only moves the Fermi level in the static crystal's bands, which is crude at 10²¹ per cm³. Phonon drag and polarons are left out, and whether the crystal can be so doped or so heated isn't calculated.", "The remaining notes are on the crystal's structure and ground state.", "Without spin–orbit coupling, a narrow gap in r²SCAN+rVV10 of a compound of Sb, Te, Hg or Tl can be too wide as well as too narrow."], "structure": {"cell": {"a": 13.361, "b": 4.065, "c": 7.073, "beta": 99.12}, "sites": [["Ga", "2a", 0, 0, 0], ["Ga", "2a", 0.2358, 0, 0.7912], ["Ga", "2a", 0.4863, 0, 0.527], ["As", "2a", 0.4242, 0, 0.8335], ["Te", "2a", 0.6836, 0, 0.5537], ["Te", "2a", 0.9103, 0, 0.3132], ["Se", "2a", 0.1775, 0, 0.0867]], "relaxed_in": "r²SCAN+rVV10", "starting_structure": "a calculated one, made by putting other elements into a structure from the Materials Project or the Crystallography Open Database and relaxing it with the learned potential PET-OMat"}, "values": {"net_doping_per_cm3": [1e+18, 1e+19, 1e+20, 1e+21], "seebeck_coefficient_microvolt_per_K": {"300 K": [-305, -174, -81, -25], "600 K": [-479, -295, -146, -50], "900 K": [-565, -371, -198, -75]}, "seebeck_coefficient_with_scattering_by_density_of_states_microvolt_per_K": {"300 K": [-187, -33, -31, -2], "600 K": [-319, -140, -55, -8], "900 K": [-412, -223, -88, -16]}, "seebeck_coefficient_by_axis_microvolt_per_K": {"best conducting": {"300 K": [-310, -177, -79, -26], "600 K": [-480, -296, -145, -52], "900 K": [-566, -371, -198, -76]}, "second": {"300 K": [-292, -161, -84, -29], "600 K": [-471, -290, -151, -58], "900 K": [-568, -375, -206, -86]}, "third": {"300 K": [-316, -189, -81, -13], "600 K": [-486, -300, -142, -31], "900 K": [-561, -366, -187, -53]}}, "conductivity_over_relaxation_time_1e18_per_ohm_m_s": {"300 K": [0.18, 1.6, 12, 78], "600 K": [0.14, 1.3, 11, 76], "900 K": [0.12, 1.1, 10, 73]}, "conductivity_over_relaxation_time_by_axis_1e18_per_ohm_m_s": {"best conducting": {"300 K": [0.22, 1.9, 15, 99], "600 K": [0.17, 1.6, 14, 97], "900 K": [0.14, 1.4, 13, 93]}, "second": {"300 K": [0.19, 1.6, 11, 85], "600 K": [0.14, 1.3, 11, 83], "900 K": [0.11, 1.1, 10, 81]}, "third": {"300 K": [0.12, 1.1, 9.8, 49], "600 K": [0.1, 1.0, 8.9, 47], "900 K": [0.088, 0.87, 7.9, 45]}}, "undoped_seebeck_coefficient_microvolt_per_K": {"900 K": -449}, "undoped_seebeck_coefficient_with_scattering_by_density_of_states_microvolt_per_K": {"900 K": -627}, "undoped_seebeck_coefficient_by_axis_microvolt_per_K": {"best conducting": {"900 K": -151}, "second": {"900 K": -652}, "third": {"900 K": -668}}, "undoped_conductivity_over_relaxation_time_1e18_per_ohm_m_s": {"900 K": 0.0018}, "undoped_conductivity_over_relaxation_time_by_axis_1e18_per_ohm_m_s": {"best conducting": {"900 K": 0.0022}, "second": {"900 K": 0.002}, "third": {"900 K": 0.0012}}, "undoped_carriers_of_each_sign_per_cm3": {"900 K": 1.2e+16}, "fermi_level_above_the_conduction_band_bottom_eV": {"300 K": [-0.01, 0.07, 0.2, 0.5], "600 K": [-0.12, 0.01, 0.17, 0.49], "900 K": [-0.26, -0.08, 0.13, 0.48]}, "conductivity_mass_in_electron_masses": {"300 K": [0.16, 0.18, 0.24, 0.36], "600 K": [0.21, 0.21, 0.25, 0.37], "900 K": [0.24, 0.25, 0.27, 0.39]}, "seebeck_mass_in_electron_masses": {"300 K": [0.23, 0.36, 0.61, 0.82], "600 K": [0.45, 0.49, 0.63, 0.84], "900 K": [0.58, 0.6, 0.68, 0.87]}, "highest_power_factor_over_relaxation_time_1e10_W_per_m_K2_s": {"300 K": 7.9, "600 K": 25, "900 K": 47}, "doping_at_that_power_factor_per_cm3": {"300 K": 9e+19, "600 K": 2e+20, "900 K": 3e+20}, "seebeck_coefficient_at_that_power_factor_microvolt_per_K": {"300 K": -84, "600 K": -110, "900 K": -125}, "with_a_coefficient_of_at_least_100_microvolt_per_K": {"highest_power_factor_over_relaxation_time_1e10_W_per_m_K2_s": {"300 K": 7.7}, "doping_at_that_power_factor_per_cm3": {"300 K": 6e+19}, "seebeck_coefficient_at_that_power_factor_microvolt_per_K": {"300 K": -100}}, "gap_of_these_bands_eV": 1.31}, "ground_state": {"method": "r²SCAN+rVV10", "program": "dft", "energy_above_hull_meV_per_atom": 17, "magnetic_order": "none"}, "notes_on_the_results": {"notes": ["The bands are r²SCAN's, corrected by a fit to HSE06's own levels at 53 k-points. Near the edges the fit misses a point that is left out of it by about 3 meV, on average.", "The bands have a gap of 1.31 eV, against a gap of 0.88 eV in r²SCAN with spin–orbit coupling.", "Within 0.3 eV of their bottom, the conduction bands have minima at Γ (one valley), at the zone-boundary point k = (0.5, 0.5, −0.5) (2 valleys, 0.08 eV higher) and at the zone-boundary point k = (1, 0, 0) (one valley, 0.15 eV higher). Here k is in the reciprocal axes of the conventional cell. Valleys with a barrier of under 15 meV between them count as one.", "The undoped values hang on the gap, and the coefficient above all on the assumption that electrons and holes have the same relaxation time. At 900 K they hold only for a perfect crystal, since a real one's defects can outnumber so few carriers. At 300 and 600 K the gap is too wide for the sums to give them.", "The highest power factor is sought among the dopings of 10¹⁷ to 10²¹ per cm³ that give the coefficient the carriers' own sign, and leave the Fermi level within 0.5 eV of the gap. At 300 K its coefficient is under 100 μV/K in size, so the carriers' own conduction of heat would leave a poor thermoelectric."]}, "run_times": {"this_property": ["r²SCAN single point, 2 runs (7 atoms): 11 s (60 k-points) and 25 s (225 k-points) on 4 vCPUs (AMD EPYC).", "r²SCAN single point with band energies (7 atoms, 128 k-points, bands at 180 k-points): 15 s on 16 vCPUs (AMD EPYC).", "r²SCAN single point with band energies (7 atoms, 128 k-points, bands at 15 k-points): 20 s on 4 vCPUs (AMD EPYC).", "r²SCAN+SOC single point with band energies, 9 runs (7 atoms, 96 k-points): from 10 s (bands at 3 k-points) to 35 s (bands at 105 k-points) on 16 vCPUs (AMD EPYC), summing to 3.9 min.", "Gaussian-process model of a hybrid's correction to the bands, 3 runs: 2 to 3 s each on 4 vCPUs, summing to 7 s.", "HSE06+SOC single point with band energies, 2 runs (7 atoms, 16 k-points, light settings): 2.0 min (bands at 20 k-points) and 2.2 min (bands at 26 k-points) on 16 vCPUs (AMD EPYC).", "BoltzTraP2, band interpolation and Boltzmann transport (7 atoms, 16 bands, 467 irreducible k-points): 39 s on 4 vCPUs (Intel Xeon).", "BoltzTraP2, band interpolation and search for valleys (7 atoms, 16 bands, 467 irreducible k-points): 27 s on 4 vCPUs (Intel Xeon).", "Together these used 2.4 vCPU-hours."]}}